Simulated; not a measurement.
{"formula": "Ac5TlAl5", "space_group": "P-6m2", "property": "electric field gradients and quadrupole couplings", "method": {"name": "r²SCAN", "program": "dft", "known_error": "In our tests on 74 crystals, 83 quadrupole couplings of various elements lay typically 10% from the measured ones, and within 25% four times in five, though small ones can be far off."}, "notes": ["The gradients are for atoms at rest. Vzz is the tensor's principal value of largest size. A coupling is the size of eQVzz/h, for the isotope's tabulated quadrupole moment Q (Stone, IAEA, INDC(NDS)-0833, 2021). A site's number counts its element's sites in the structure's order.", "Spin–orbit coupling is left out, which can move the gradients at and beside Tl. In our tests it moved some heavy elements' by next to nothing, and Bi's in Bi₂Se₃ by over half."], "values": {"sites": {"Ac1": {"Vzz_1e21_V_per_m2": -21.0, "asymmetry": 0.0}, "Ac2": {"Vzz_1e21_V_per_m2": -6.31, "asymmetry": 0.0}, "Ac3": {"Vzz_1e21_V_per_m2": -16.5, "asymmetry": 0.0}, "Tl": {"Vzz_1e21_V_per_m2": 2.4, "asymmetry": 0.0}, "Al1": {"Vzz_1e21_V_per_m2": 0.55, "asymmetry": 0.0, "Vzz_axis": "along c", "isotope": "27Al", "quadrupole_coupling_size_MHz": 1.96, "highest_NQR_line_MHz": 0.588}, "Al2": {"Vzz_1e21_V_per_m2": 1.17, "asymmetry": 0.72, "Vzz_axis": "at right angles to c", "isotope": "27Al", "quadrupole_coupling_size_MHz": 4.14, "highest_NQR_line_MHz": 1.15}}}, "structure": {"cell": {"a": 5.868, "c": 10.853}, "sites": [["Ac", "1a", 0, 0, 0], ["Ac", "2h", "1/3", "2/3", 0.3242], ["Ac", "2i", "2/3", "1/3", 0.2059], ["Tl", "1c", "1/3", "2/3", 0], ["Al", "2g", 0, 0, 0.3025], ["Al", "3k", 0.826, 0.174, 0.5]], "relaxed_in": "r²SCAN", "starting_structure": "a guess, made by putting other elements into another crystal's structure, and relaxing or resizing it with learned potentials"}, "ground_state": {"method": "r²SCAN", "program": "dft", "energy_above_hull_meV_per_atom": 25, "magnetic_order": "none"}, "notes_on_the_results": {"notes": ["By Löwdin's projections, Al1's p orbital along the axis of Vzz holds 0.69 electrons, and the two across it 0.73 each on average; Al2's p orbital along the axis of Vzz holds 0.63 electrons, and the two across it 0.73 each on average. These counts move charge from anions to cations, so they compare only between sites with like neighbours, and to about 0.03 electron. In our tests an imbalance of under 0.2 electron followed the gradient poorly.", "At Ac1, Ac2, Ac3 and Tl, a coarser mesh of k-points may change the gradient by up to a quarter, or by 0.04 × 10²¹ V/m² where it is small.", "We haven't compared a gradient at Ac1, Ac2, Ac3 and Tl with measurement, so the known error doesn't cover it."]}, "run_times": {"this_property": ["r²SCAN single point with electric field gradients (11 atoms, 726 k-points): 23 s on 16 vCPUs (Intel Xeon).", "r²SCAN single point with electric field gradients (11 atoms, 405 k-points): 51 s on 4 vCPUs (Intel Xeon).", "r²SCAN single point (11 atoms, 405 k-points): 71 s on 4 vCPUs (Intel Xeon).", "Together these used 14 vCPU-minutes."]}}